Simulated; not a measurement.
{"formula": "Mg4Mo2O9", "space_group": "C2/c", "property": "orbital make-up of the electronic states", "method": {"name": "r²SCAN+U (U = 2.7 eV on Mo), with Löwdin's projections of the states", "program": "our DFT code", "known_error": "In our tests on eleven compounds of Cr to Ni, VASP's U, which acts on other orbitals than our DFT code's, gave the d states 1 to 9 points more of the valence edge, in one made the lowest empty state another band's, and moved the d states' centre up by up to 0.4 eV and the anion's p down by up to 0.6 in the five where those were compared, while another choice of orbitals often changes a share by 10 to 60% of itself."}, "notes": ["Our DFT code projects the states on free atoms' orbitals, made orthogonal by Löwdin's method, and our own script averages over energy, so counts and shares are approximate.", "A shell's centre is the mean energy of the middle 80% of its filled states, over all its element's atoms, and its marks are the means around their 10% and 90% points. Its count includes its share of the bonds, so a formally empty shell has one too.", "What a shell has below the lowest energy that is counted, as in the 2s bands of N, O and F, is left out, so its count can be short.", "Energies are from the valence-band top, and states are counted down to −12 eV. A shell may have gaps between its marks, so its centre is a mean and needn't be a level. Weight in a distant band can pull a mark far out, and the centre too.", "The U lowers the filled states of the shell that it acts on and raises the empty ones, so these figures depend on its size.", "The shares of the highest filled and the lowest empty state are means over any states that are degenerate with them. Those within 0.3 eV can differ, since a flatter band nearby can outweigh that state.", "The rest of the states lies in shells that aren't named, such as most elements' outer s, or in no orbital, as between the atoms. Most metals' empty p shells aren't projected on, so their neighbours' counts and shares take in part of that weight.", "The remaining notes are on the crystal's structure and ground state.", "The gap in r²SCAN+U may be too narrow, but a U on Mo or W can also open a gap in a crystal that is really a metal.", "r²SCAN+U can choose the wrong magnetic order, or give one to a crystal that really has none.", "A U can give moments to a compound with one d electron that really has none, as it does the metal SrVO₃, and VO₂, whose ions really pair."], "caution": "The crystal's structure or ground state is in some doubt; see the notes after the results.", "values": {"filled_shells": {"Mo 4d": {"electrons_per_atom": 3.5, "centre_eV": -5.01, "lower_mark_eV": -6.8, "upper_mark_eV": -0.7}, "O 2p": {"electrons_per_atom": 5.1, "centre_eV": -3.9, "lower_mark_eV": -6.2, "upper_mark_eV": -2.2}}, "shares_within_0.3_eV_of_the_valence_band_top_percent": {"Mo 4d": 49, "O 2p": 45, "the rest": 5}, "shares_within_0.3_eV_of_the_conduction_band_bottom_percent": {"Mo 4d": 66, "O 2p": 28, "the rest": 6}, "shares_of_the_highest_filled_state_percent": {"Mo 4d": 50, "O 2p": 45, "the rest": 4}, "shares_of_the_lowest_empty_state_percent": {"Mo 4d": 68, "O 2p": 25, "the rest": 7}, "other_spins_edge_below_the_valence_band_top_eV": 1.91, "other_spins_edge_above_the_conduction_band_bottom_eV": 0.51, "top_and_bottom_have_opposite_spins": false}, "structure": {"cell": {"a": 8.921, "b": 5.126, "c": 13.959, "beta": 90.92}, "sites": [["Mg", "8f", 0.1617, 0.0063, 0.4821], ["Mg", "8f", 0.1657, 0.0009, 0.6895], ["Mo", "8f", 0.0011, 0.4944, 0.644], ["O", "4e", 0, 0.7945, 0.25], ["O", "8f", 0.0233, 0.1686, 0.082], ["O", "8f", 0.1429, 0.3561, 0.2488], ["O", "8f", 0.1661, 0.3187, 0.5863], ["O", "8f", 0.1669, 0.3619, 0.9134]], "relaxed_in": "r²SCAN+U (U = 2.7 eV on Mo)", "starting_structure": "a calculated one from the Alexandria database"}, "ground_state": {"method": "r²SCAN+U", "program": "our DFT code", "energy_above_hull_meV_per_atom": 41, "magnetic_order": "ferromagnetic"}, "notes_on_the_results": {"notes": ["The remaining notes are on the crystal's structure and ground state.", "The electrons with a U may settle in several states, and this is the lowest that a search found in this cell.", "A U works against bonds between atoms of Mo or W, and favours moments in their place: in our tests with r²SCAN, it removed the pairs of MoO₂'s measured structure, and took the real La₂Mo₂O₇ from 9 to 67 meV per atom above the hull. Here such atoms have moments and lie near enough to bond, so those moments, the structure and any gap may be false, and the crystal may seem more stable than it is."]}, "run_times": {"this_property": ["Our DFT code, r²SCAN+U single point with density of states (30 atoms, 108 k-points, 676-point k-mesh for the density of states, spin-polarised): 2.3 min on 16 vCPUs (AMD EPYC)."]}}